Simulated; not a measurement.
{"formula": "Ca2YPd3", "space_group": "Cmmm", "property": "relaxed structure and formation energy", "method": {"name": "r²SCAN", "program": "dft", "known_error": "On alloys and other crystals with few anions or none in our tests, it missed measured formation enthalpies by 0.05 eV per atom and volumes by 1.5% on average. Its competing phases and elements may have used any of our builds. Put on one zero, their energies agreed within 0.13 meV per atom in nine of ten, but about one magnetic run in fifty ended in another state."}, "notes": ["A learned potential took the relaxation's first steps, and DFT finished it. No distortion of lower symmetry was looked for, except any that an order of spins or orbitals brings, so the crystal may be unstable against one.", "The hull is built from a list of measured and predicted phases of these elements, in the same method. Most of those were relaxed by a learned potential and then loosely by DFT, which in a few left the potential's cell as it was.", "In our tests the cohesive energies of 22 transition metals missed by 0.4 eV per atom on average, and a compound carries its elements' errors in proportion.", "The states at the Fermi level are averaged over about 0.1 eV.", "A label such as Ca1 counts that element's sites, in the structure's order.", "The formation energy is relative to fcc Ca, hcp Y (ferromagnetic in r²SCAN, unlike the real metal; the moments lower that metal by about 40 meV per Y atom) and fcc Pd (ferromagnetic in r²SCAN, unlike the real metal; the moments lower that metal by about 10 meV per Pd atom).", "Our list of phases has no other structure of this formula, so none was compared."], "structure": {"cell": {"a": 4.947, "b": 14.852, "c": 7.051}, "sites": [["Ca", "2a", 0, 0, 0], ["Ca", "2d", 0, 0, 0.5], ["Ca", "4i", 0, 0.3333, 0], ["Y", "4j", 0, 0.3366, 0.5], ["Pd", "4l", 0, 0.5, 0.2569], ["Pd", "8n", 0, 0.1728, 0.2689]], "relaxed_in": "r²SCAN", "before_relaxation": {"source": "a calculated one from the Alexandria database", "space_group": "Cmmm", "cell": {"a": 4.976, "b": 14.996, "c": 7.09}, "sites": [["Ca", "2a", 0, 0, 0], ["Ca", "2d", 0, 0, 0.5], ["Ca", "4i", 0, 0.3333, 0], ["Y", "4j", 0, 0.3365, 0.5], ["Pd", "4l", 0, 0.5, 0.2558], ["Pd", "8n", 0, 0.1725, 0.2676]]}}, "values": {"formation_energy_eV_per_atom": -0.76, "energy_above_hull_meV_per_atom": 0, "cohesive_energy_eV_per_atom": 4.19, "band_gap_eV": 0.0, "states_at_fermi_level_per_eV_per_atom": 0.43, "unenhanced_sommerfeld_coefficient_mJ_per_K2_per_mol_of_atoms": 1.02, "density_g_per_cm3": 6.26, "volume_Å3_per_atom": 21.59, "magnetic_order": "none", "dimensions_of_bonding": 3, "is_polar": false, "nearest_neighbours_Å": {"Y–Pd": 2.93, "Ca–Pd": 3.01}, "neighbours": {"Ca1": "8 Pd (4 at 3.07 and 4 at 3.19 Å) and 6 Ca (4 at 3.50 and 2 at 3.53 Å)", "Ca2": "8 Pd (4 at 3.01 and 4 at 3.04 Å), 4 Y at 3.47 Å and 2 Ca at 3.53 Å", "Ca3": "8 Pd (2 at 3.05, 2 at 3.07 and 4 at 3.12 Å), 4 Ca at 3.50 Å and 2 Y at 3.53 Å", "Y": "8 Pd (2 at 2.93 and 6 at 2.97 Å), 4 Ca (2 at 3.47 and 2 at 3.53 Å) and 2 Y at 3.57 Å", "Pd1": "2 Y at 2.97 Å, 6 Ca (2 at 3.01 and 4 at 3.07 Å) and 6 Pd (1 at 3.43, 4 at 3.57 and 1 at 3.62 Å)", "Pd2": "3 Y (1 at 2.93 and 2 at 2.97 Å), 5 Ca at 3.04 to 3.19 Å and 5 Pd (1 at 3.26, 2 at 3.37 and 2 at 3.57 Å)"}, "lowest_mixture_of_other_formulas": [{"formula": "CaYPd2", "space_group": "P4/mmm", "share_of_atoms": 0.667, "formation_energy_eV_per_atom": -0.805, "structure_is_from": "Alexandria"}, {"formula": "CaPd", "space_group": "Cmcm", "share_of_atoms": 0.333, "formation_energy_eV_per_atom": -0.67, "structure_is_by_analogy": true}], "energy_above_that_mixture_meV_per_atom": 0}, "notes_on_the_results": {"notes": ["The relaxed crystal is itself among the listed phases, one from Alexandria.", "No lower state came from starting with parallel spins."]}, "run_times": {"relaxation_and_ground_state": ["The learned potential PET-MAD, first guess at the structure, which DFT may not use (12 atoms): 8 s on 4 vCPUs (AMD EPYC).", "r²SCAN single point, 4 runs (12 atoms): from 15 s (144 k-points, light settings) to 27 s (144 k-points, spin-polarised, light settings) on 4 vCPUs (AMD EPYC), summing to 87 s.", "r²SCAN single point (12 atoms, 360 k-points): 11 s on 16 vCPUs (AMD EPYC).", "r²SCAN relaxation (12 atoms, 144 k-points, 4 steps): 11 s on 16 vCPUs (AMD EPYC).", "r²SCAN single point with band energies (12 atoms, 200 k-points, bands at 190 k-points): 16 s on 16 vCPUs (AMD EPYC).", "Together these used 16 vCPU-minutes."]}}